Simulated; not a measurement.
{"series": "The ions of Ru(EtCp)₂₋ₙ(dmpd)ₙ, in the gas", "what_changes": "the number of EtCp ligands that dmpd replaces, n", "about": "These values are gathered from the members' own records, and the series may have further members that aren't given here. A pair of members is compared in the methods that have both. The methods disagree on it if two put it in opposite orders, each by more than any stated margin, and it's otherwise too close to tell if one is within that margin. Signs are counted likewise. A percentage is null where the mean size is within the margin. Agreement between methods doesn't show that they're right.", "quantities": [{"quantity": "the vertical ionisation energy, in eV", "methods_and_checks": ["Single points in PySCF, in a triple-zeta basis with diffuse functions (quadruple zeta for CCSD(T)), on ωB97X-D3(BJ) structures, with a shared spin–orbit shift and, unless the value is vertical, zero-point energy. A member may never have been made. The check that follows covers only the members that are marked as within it. On 24 measured vertical ionisation energies of transition metals' compounds (d⁰ and d¹⁰ halides and oxides, metallocenes and two carbonyls), ωB97M-V is off by a mean of 0.22 eV (2.3%), which passes the limit of 5% that was set beforehand, as do its trends."], "members": [{"member": "Ru(EtCp)2", "note": "It's within the check. In PBE0-D3(BJ) and r²SCAN-D4, Ru(EtCp)2⁺ at the neutral's structure slid away from the electronic state that it started in.", "ωB97M-V": 7.05, "PBE0-D3(BJ)": 6.96, "r²SCAN-D4": 6.97, "B2GP-PLYP-D3(BJ)": 7.2}, {"member": "Ru(EtCp)(dmpd)", "ωB97M-V": 6.97, "PBE0-D3(BJ)": 6.9, "r²SCAN-D4": 6.88, "B2GP-PLYP-D3(BJ)": 7.14}, {"member": "Ru(dmpd)2", "ωB97M-V": 7.07, "PBE0-D3(BJ)": 6.92, "r²SCAN-D4": 6.87, "B2GP-PLYP-D3(BJ)": 7.16}], "agreement": {"margin": 0.05, "all methods": {"on_each_member's_sign": {"agree": 3, "disagree": 0}, "on_each_pair's_order": {"agree": 1, "disagree": 0, "too_close_to_tell": 2}}, "PBE0-D3(BJ) against ωB97M-V": {"on_each_member's_sign": {"agree": 3, "disagree": 0}, "on_each_pair's_order": {"agree": 1, "disagree": 0, "too_close_to_tell": 2}, "mean_difference": -0.103, "mean_absolute_difference_as_percent_of_the_mean_size": 1.5, "mean_absolute_difference_in_changes_between_members_as_percent_of_their_mean_size": 80.0}, "r²SCAN-D4 against ωB97M-V": {"on_each_member's_sign": {"agree": 3, "disagree": 0}, "on_each_pair's_order": {"agree": 1, "disagree": 0, "too_close_to_tell": 2}, "mean_difference": -0.123, "mean_absolute_difference_as_percent_of_the_mean_size": 1.8, "mean_absolute_difference_in_changes_between_members_as_percent_of_their_mean_size": 120.0}, "B2GP-PLYP-D3(BJ) against ωB97M-V": {"on_each_member's_sign": {"agree": 3, "disagree": 0}, "on_each_pair's_order": {"agree": 1, "disagree": 0, "too_close_to_tell": 2}, "mean_difference": 0.137, "mean_absolute_difference_as_percent_of_the_mean_size": 1.9, "mean_absolute_difference_in_changes_between_members_as_percent_of_their_mean_size": 80.0}}}, {"quantity": "the adiabatic ionisation energy, in eV", "methods_and_checks": ["Single points in PySCF, in a triple-zeta basis with diffuse functions (quadruple zeta for CCSD(T)), on ωB97X-D3(BJ) structures, with a shared spin–orbit shift and, unless the value is vertical, zero-point energy. A member may never have been made. Each ion has the lowest form that any start reached. Other isomers weren't searched for, and may lie lower. The check that follows covers only the members that are marked as within it. On 23 measured adiabatic ionisation energies of transition metals' compounds (small oxides, carbonyls, Cp compounds and three monofluorides), ωB97M-V is off by a mean of 0.22 eV (2.9%), which passes the limit of 5% that was set beforehand, as do its trends."], "members": [{"member": "Ru(EtCp)2", "ωB97M-V": 6.88, "PBE0-D3(BJ)": 6.82, "r²SCAN-D4": 6.79, "B2GP-PLYP-D3(BJ)": 7.01}, {"member": "Ru(EtCp)(dmpd)", "ωB97M-V": 6.53, "PBE0-D3(BJ)": 6.46, "r²SCAN-D4": 6.43, "B2GP-PLYP-D3(BJ)": 6.66}, {"member": "Ru(dmpd)2", "ωB97M-V": 6.43, "PBE0-D3(BJ)": 6.38, "r²SCAN-D4": 6.37, "B2GP-PLYP-D3(BJ)": 6.63}], "agreement": {"margin": 0.05, "all methods": {"on_each_member's_sign": {"agree": 3, "disagree": 0}, "on_each_pair's_order": {"agree": 2, "disagree": 0, "too_close_to_tell": 1}}, "PBE0-D3(BJ) against ωB97M-V": {"on_each_member's_sign": {"agree": 3, "disagree": 0}, "on_each_pair's_order": {"agree": 3, "disagree": 0}, "mean_difference": -0.06, "mean_absolute_difference_as_percent_of_the_mean_size": 0.9, "mean_absolute_difference_in_changes_between_members_as_percent_of_their_mean_size": 4.4}, "r²SCAN-D4 against ωB97M-V": {"on_each_member's_sign": {"agree": 3, "disagree": 0}, "on_each_pair's_order": {"agree": 3, "disagree": 0}, "mean_difference": -0.0833, "mean_absolute_difference_as_percent_of_the_mean_size": 1.3, "mean_absolute_difference_in_changes_between_members_as_percent_of_their_mean_size": 8.9}, "B2GP-PLYP-D3(BJ) against ωB97M-V": {"on_each_member's_sign": {"agree": 3, "disagree": 0}, "on_each_pair's_order": {"agree": 2, "disagree": 0, "too_close_to_tell": 1}, "mean_difference": 0.153, "mean_absolute_difference_as_percent_of_the_mean_size": 2.3, "mean_absolute_difference_in_changes_between_members_as_percent_of_their_mean_size": 15.6}}}, {"quantity": "the adiabatic electron affinity, in eV", "methods_and_checks": ["Single points in PySCF, in a triple-zeta basis with diffuse functions (quadruple zeta for CCSD(T)), on ωB97X-D3(BJ) structures, with a shared spin–orbit shift and, unless the value is vertical, zero-point energy. A member may never have been made. Each ion has the lowest form that any start reached. Other isomers weren't searched for, and may lie lower. The check that follows covers only the members that are marked as within it. On 36 measured adiabatic electron affinities of transition metals' compounds (mostly oxides and carbonyls, with only two halides), ωB97M-V is off by a mean of 0.20 eV (9.8%), which passes the limit of 12% that was set beforehand, as do its trends."], "members": [{"member": "Ru(EtCp)2", "note": "No form of Ru(EtCp)2⁻ was found that holds its electron and lies less than 1 eV above Ru(EtCp)2, in ωB97X-D3(BJ) and without zero-point energy."}, {"member": "Ru(EtCp)(dmpd)", "note": "Ru(EtCp)(dmpd)⁻ has 1 stretched or broken Ru–C bond (3.87 Å). So this value isn't comparable with an intact ion's. In ωB97M-V the anion lies above the neutral and a free electron, so it's at best metastable.", "ωB97M-V": -0.53, "PBE0-D3(BJ)": -0.51, "r²SCAN-D4": -0.38}, {"member": "Ru(dmpd)2", "note": "Ru(dmpd)2⁻ has 1 stretched or broken Ru–C bond (3.96 Å). So this value isn't comparable with an intact ion's. In ωB97M-V the anion lies above the neutral and a free electron, so it's at best metastable.", "ωB97M-V": -0.25, "PBE0-D3(BJ)": -0.22, "r²SCAN-D4": -0.11, "B2GP-PLYP-D3(BJ)": -0.38}]}, {"quantity": "the peak of the total cross section for ionisation by electrons, in Å²", "methods_and_checks": ["The binary-encounter-Bethe (BEB) model, on PySCF's Hartree–Fock orbitals with its threshold moved to DFT's ionisation energy, or on G₀W₀'s levels from ωB97X-D3(BJ). Both have core potentials beyond Ne. On 1 measured peak cross section of a transition metal's compound, BEB on Hartree–Fock's levels is off by 0.30 Å² (2.0%), but that is too few to judge."], "members": [{"member": "Ru(EtCp)2", "BEB on Hartree–Fock's levels": 38.6, "BEB on G₀W₀'s levels": 44.3}, {"member": "Ru(EtCp)(dmpd)", "BEB on Hartree–Fock's levels": 39.8, "BEB on G₀W₀'s levels": 45.4}, {"member": "Ru(dmpd)2", "BEB on Hartree–Fock's levels": 40.0, "BEB on G₀W₀'s levels": 46.6}], "agreement": {"BEB on G₀W₀'s levels against BEB on Hartree–Fock's levels": {"on_each_member's_sign": {"agree": 3, "disagree": 0}, "on_each_pair's_order": {"agree": 3, "disagree": 0}, "mean_difference": 5.97, "mean_absolute_difference_as_percent_of_the_mean_size": 15.1, "mean_absolute_difference_in_changes_between_members_as_percent_of_their_mean_size": 71.4}}}, {"quantity": "the mean static electronic polarisability, in Å³", "methods_and_checks": ["ωB97M-V without its VV10 term, in PySCF, with all electrons in x2c-TZVPPall and diffuse functions. The polarisability is the electronic part alone, from the dipole in small static fields. The check that follows covers only the members that are marked as within it. On 16 measured polarisabilities (of hydrides, halides, three metallocenes and OsO4), ωB97M-V is off by a mean of 0.31 Å³ (3.6%), which passes the limit of 6% that was set beforehand, as do its trends."], "members": [{"member": "Ru(EtCp)2", "note": "It's within the check.", "ωB97M-V": 26.4}, {"member": "Ru(EtCp)(dmpd)", "ωB97M-V": 27.8}, {"member": "Ru(dmpd)2", "ωB97M-V": 28.8}]}]}